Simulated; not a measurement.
{"formula": "Sr2FeWO6", "space_group": "P2_1/c", "property": "magnetic ground state among collinear orders", "method": {"name": "r²SCAN+U (U = 2.5 eV on Fe and 3 eV on W)", "program": "dft", "known_error": "On oxides and halides with a U in our tests, it told rightly whether a magnet has a net moment or is an antiferromagnet in 158 of 184, missed measured ordered moments by 0.3 μB on average, and gave an order to 10 of 11 that really have none. Its competing phases and elements may have used one too. Put on one zero, their energies agreed within 0.13 meV per atom in nine of ten, but about one magnetic run in fifty ended in another state."}, "notes": ["The moments are spins alone, and a site's is that within a sphere whose radius is about 0.4 of its atom's shortest bond.", "A label such as O1 counts that element's sites, in the structure's order.", "The values with spin–orbit coupling rest on a further run, with no atom moved and the spins started along c. All the others leave it out.", "In our tests on oxides, the gap in r²SCAN with a U missed measured ones by 0.5 eV on average, and was about as often too wide as too narrow."], "caution": "Some of these results are doubtful; see the notes after them.", "structure": {"cell": {"a": 5.695, "b": 5.674, "c": 9.721, "beta": 126.11}, "sites": [["Sr", "4e", 0.2533, 0.0246, 0.7488], ["Fe", "2a", 0, 0, 0], ["W", "2d", 0.5, 0, 0.5], ["O", "4e", 0.1982, 0.0058, 0.2584], ["O", "4e", 0.2718, 0.7102, 0.0318], ["O", "4e", 0.3219, 0.2367, 0.0298]], "relaxed_in": "r²SCAN+U (U = 2.5 eV on Fe and 3 eV on W)", "starting_structure": "a measured one from the Crystallography Open Database"}, "values": {"magnetic_order": "antiferromagnetic", "kind_of_order_is_decided_in_this_method": true, "net_moment_μB_per_formula_unit": 0.0, "site_moments_μB": {"Fe": [3.45, -3.45], "O1": [0.03, -0.03]}, "with_spin_orbit": {"sizes_of_spin_moments_μB": {"Fe": 3.45}}, "without_it_on_the_same_k_points": {"sizes_of_spin_moments_μB": {"Fe": 3.45}}, "list_of_orders": [{"order": "the ground state's order (spins opposed in all of the Fe–Fe pairs at 5.61 Å, none at 5.63 Å, none at 5.67 Å and all at 5.70 Å)", "energy_meV_per_magnetic_atom": -8.2}, {"order": "spins opposed in none of the Fe–Fe pairs at 5.61 Å, all at 5.63 Å, none at 5.67 Å and all at 5.70 Å", "energy_meV_per_magnetic_atom": -7.8}, {"order": "spins opposed in half of the Fe–Fe pairs at 5.61 Å, half at 5.63 Å, none at 5.67 Å and all at 5.70 Å", "energy_meV_per_magnetic_atom": -5.9}, {"order": "spins opposed in half of the Fe–Fe pairs at 5.61 Å, half at 5.63 Å, all at 5.67 Å and none at 5.70 Å", "energy_meV_per_magnetic_atom": -5.7}, {"order": "parallel spins", "energy_meV_per_magnetic_atom": 0}]}, "measured": ["The measured magnetic order of its Fe atoms is antiferromagnetic, at low temperature (quoted by Paul et al., arXiv:1307.2587, 2013).", "A real order can be non-collinear, or repeat over a longer distance than any of the few arrangements that are calculated."], "ground_state": {"method": "r²SCAN+U", "program": "dft", "energy_above_hull_meV_per_atom": 0}, "notes_on_the_results": {"notes": ["By their coarse meshes of k-points, the list's energies can be several meV off.", "The lowest calculated mixture of competing phases rests on the fitted energy of Fe, with which that metal's compounds are usually off by 0.1 eV for each of its atoms, and seldom by over 0.3. Alloys and other metal-rich compounds of Fe are left out in r²SCAN+U, and one of them might lower the mixture.", "Spins are opposed in all of the Fe–Fe pairs at 5.61 Å and in none at 5.63 Å. The spins form alternating (100) layers, 4.6 Å apart.", "This is the lowest state found from nine collinear starts. The list's distances and energies, per Fe, are from rougher runs with fewer k-points, on the structure relaxed from parallel spins. With the full k-points, and relaxed only where that promised a gain, this state lies 8.2 meV per Fe below parallel spins. Relaxing this order promised next to no gain, so its structure is the one to which the parallel start relaxed. The list leaves out further states, from −3.5 up.", "The electrons with a U may settle in several states, and this is the lowest that a search found in this cell."]}}